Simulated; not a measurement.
{"property": "core-level binding energies and their shifts (XPS)", "surface": "bare Cu(111)", "species": "Ge(OMe)4 (tetramethoxygermane), adsorbed whole. Its Ge is bonded to 1 Cu of the surface; 3 of its O are each bonded to 1 Cu of the surface.", "structure_from": "r²SCAN+rVV10 in our DFT code relaxed it, after a search with a learned potential. It's the lowest structure found in which the adsorbate stays whole, but the search also met a lower product of a reaction. In that functional it lies at -1.40 eV from the clean slab and the free adsorbate.", "series": ["Core levels after adsorption of compounds of Ge on bare Cu(111), changing the ligands", "Core levels after adsorption of the compounds M(OMe)4 on bare Cu(111), changing the central atom M", "Core levels after adsorption of Ge(OMe)4 on the metals, nitrides and oxides that meet in selective deposition, changing the surface"], "slab": "The slab was cut from the bulk crystal, with 4 atomic layers. The lowest 2 are held at the bulk's places. Here its cell has 64 Cu, Ge, 4 C, 4 O and 12 H in all, on 0.88 nm², which makes 1.14 of the added species per nm².", "definition": "A binding energy is the energy that takes one electron out of that atom's core shell, with the other electrons relaxed and the nuclei held, as in the main line of an X-ray photoelectron spectrum (XPS). It counts from the Fermi level. For a shift from a gas, the clean face's work function is added. A shift is this line less the other, so that a positive one is a higher binding energy. Its initial-state part is the change in the depth of the shell's Kohn–Sham level without a hole, and its final-state part is the rest, which is negative where the hole is better screened. Satellites, multiplets and vibrations are left out.", "method": "Plane-wave PAW DFT in VASP 6.6.1, in r²SCAN, RPBE and PBEsol, all on that one structure, with a cutoff of 450 eV, real-space projectors, Gaussian smearing of 0.15 eV, a shifted 4×4 mesh, and the Coulomb kernel cut off across the vacuum. The PAW files are Cu, Ge_d, C, O and H. Each energy is the difference of two self-consistent total energies, with and without the hole (ΔSCF). The hole is spherical and has no spin, and the rest of the core is frozen. The runs have no spin. The electron goes to the Fermi level. Our own classical correction, for a charge and its mirror image with the calculated dipole, takes out the repulsion of the hole's periodic images. Ge's 3d shell is in the valence, so a hole in its 3p shell stands in for one in 3d. Charges are Bader's, from critic2, and count the hole's own. They're only a rough guide to a shift, since a hole makes its atom's basin swell, and the border between two atoms of one element moves easily. So a species' gain of Bader electrons overstates what the hole draws from the slab, most of all where its atom is bonded to the surface. A bond here is a distance within about 0.4 Å of the sum of two covalent radii.", "scale": "The calculation gives only differences, so each functional is made to match one measured line of each element, which no shift depends on: Ge 3d5/2 at 36.85 eV in GeH4 gas (our estimate from the unresolved doublet's 36.9 eV in Perry and Jolly, 1973, on a later calibration); O 1s at 539.9 eV in H2O gas (as given by Ozaki et al., 2016); C 1s at 290.84 eV in CH4 gas (as given by Wang and Chong, 2025); Cu 2p3/2 at 932.7 eV from the Fermi level in copper (as given by the X-Ray Data Booklet).", "known_errors": "Our lab check was on faces of metals, clean and with atoms or small molecules. r²SCAN missed 19 measured shifts of the substrate's own top atoms by 0.07 eV on average, or 20% of their mean size (RPBE by 0.06 eV and PBEsol by 0.06 eV), and by 0.1 at most, and had the right sign in 15 of the 15 of 0.2 eV or more. It missed 34 binding energies by 0.20 eV on average, or 0.05% (RPBE by 0.26 eV and PBEsol by 0.27 eV), and by 0.7 at most. In a change of those from one species or surface to another it missed by 0.29 eV, or 23% of the changes' mean size. That met our own marks. It had no case like this one, with such a species on this sort of substrate, so these values' errors may be larger. On the molecules by which we chose the PAW files, r²SCAN's shifts differed on average from those of all-electron PySCF, whose whole core relaxes, by 0.04 eV for Ge (1%; 5 molecules; 0.10 eV in the final-state part alone), 0.03 eV for O (2%; 8 molecules; 0.05 eV in the final-state part alone), 0.05 eV for C (1%; 10 molecules; 0.03 eV in the final-state part alone) and 0.09 eV for Cu (16%; 3 molecules; 0.10 eV in the final-state part alone). In tests on Al, Cu or Ru, a line moved by 0.02 eV on average and 0.07 at most with the holes twice as far apart, at the same coverage (6 holes, in PBEsol); by 0.01 eV on average and 0.02 at most with a finer k-mesh (6 holes, in PBEsol); by 0.04 eV on average and 0.14 at most with a cutoff of 600 eV and exact projectors (6 holes, in r²SCAN). At the top of a tall species the holes' distance moved one by 0.11 eV. No thicker slab of a metal was tested. No shift of a surface species from a free molecule was checked against measurements, and such a one also has the error of the face's vacuum level. The lines are for this coverage, and include the field of the species in the other cells. In three PBEsol tests outside metals, a quarter of the coverage moved a line by 0.14 to 0.37 eV, or 14 to 27% of the species' change to the vacuum level. A line also depends on its structure: bonds 0.02 Å shorter moved one molecule's Hf 4f by 0.22 eV.", "substrate": {"about": "Its own lines are of a hole in a supercell of 64 atoms of the bulk crystal, at the slab's calculated lattice. The scales' crystals have lattices of their own, so even a pure metal's line can differ a little from the one that sets its scale.", "binding_energy_eV": {"Cu 2p3/2": {"r²SCAN": 932.8, "RPBE": 932.81, "PBEsol": 932.81}}, "clean_face's_work_function_eV": {"r²SCAN": 4.85, "RPBE": 4.61, "PBEsol": 4.92}, "work_function_with_the_species_in_r²SCAN_eV": 4.28}, "lines": [{"line": "Ge 3d5/2", "atom": "Ge1", "which_is": "Ge in Ge(OMe)4, bonded to 4 O, and to Cu of the surface", "atoms_like_it_with_itself": 1, "bond_lengths_ang": {"O": [1.79, 1.87, 2.03, 2.05], "surface Cu": [2.35]}, "height_over_the_clean_face's_outermost_heavy_atom_ang": 2.2, "binding_energy_eV": {"r²SCAN": 29.69, "RPBE": 29.79, "PBEsol": 29.7}, "shifts": [{"from": "free Ge(OMe)4's Ge bonded to 4 O", "eV": {"r²SCAN": -2.83, "RPBE": -2.87, "PBEsol": -2.69}, "initial-state_part_in_r²SCAN_eV": 0.01, "final-state_part_in_r²SCAN_eV": -2.84}], "in_r²SCAN": {"bader_charge_without_and_with_the_hole_e": [1.69, 1.79], "species'_gain_of_bader_electrons_with_the_hole": 0.79, "correction_for_the_hole's_images_already_included_eV": -0.02}}, {"line": "O 1s", "atom": "O2", "which_is": "O in Ge(OMe)4, bonded to C and Ge, and to Cu of the surface", "atoms_like_it_with_itself": 2, "bond_lengths_ang": {"C": [1.42], "Ge": [2.03], "surface Cu": [1.99]}, "height_over_the_clean_face's_outermost_heavy_atom_ang": 2.1, "binding_energy_eV": {"r²SCAN": 530.34, "RPBE": 530.38, "PBEsol": 530.51}, "shifts": [{"from": "free Ge(OMe)4's O bonded to C and Ge", "eV": {"r²SCAN": -2.63, "RPBE": -2.74, "PBEsol": -2.51}, "initial-state_part_in_r²SCAN_eV": 0.31, "final-state_part_in_r²SCAN_eV": -2.94}], "in_r²SCAN": {"bader_charge_without_and_with_the_hole_e": [-1.17, -0.74], "species'_gain_of_bader_electrons_with_the_hole": 0.6, "correction_for_the_hole's_images_already_included_eV": -0.03}}, {"line": "O 1s", "atom": "O3", "which_is": "O in Ge(OMe)4, bonded to C and Ge, and to Cu of the surface", "atoms_like_it_with_itself": 1, "bond_lengths_ang": {"C": [1.43], "Ge": [1.87], "surface Cu": [2.04]}, "height_over_the_clean_face's_outermost_heavy_atom_ang": 2.1, "binding_energy_eV": {"r²SCAN": 531.11, "RPBE": 531.11, "PBEsol": 531.22}, "shifts": [{"from": "free Ge(OMe)4's O bonded to C and Ge", "eV": {"r²SCAN": -1.87, "RPBE": -2.0, "PBEsol": -1.79}, "initial-state_part_in_r²SCAN_eV": 0.79, "final-state_part_in_r²SCAN_eV": -2.66}], "in_r²SCAN": {"bader_charge_without_and_with_the_hole_e": [-1.18, -0.73], "species'_gain_of_bader_electrons_with_the_hole": 0.57, "correction_for_the_hole's_images_already_included_eV": -0.03}}, {"line": "C 1s", "atom": "C4", "which_is": "C in Ge(OMe)4, bonded to 3 H and O", "atoms_like_it_with_itself": 4, "bond_lengths_ang": {"H": [1.09, 1.09, 1.1], "O": [1.42]}, "height_over_the_clean_face's_outermost_heavy_atom_ang": 4.9, "doubt": "With a hole in every cell the work function is under 2 eV, so the species probably draws too many electrons. In one such test, putting the holes twice as far apart cut those by 30%, and the line by 0.11 eV. The hole draws much of an electron from the slab, although it lies over 4 Å above the surface. That state may be weak in a spectrum, whose main line would then lie higher.", "binding_energy_eV": {"r²SCAN": 286.11, "RPBE": 286.2, "PBEsol": 286.07}, "shifts": [{"from": "free Ge(OMe)4's C bonded to 3 H and O", "eV": {"r²SCAN": -1.21, "RPBE": -1.25, "PBEsol": -1.13}, "initial-state_part_in_r²SCAN_eV": 0.38, "final-state_part_in_r²SCAN_eV": -1.59}], "in_r²SCAN": {"bader_charge_without_and_with_the_hole_e": [0.6, -0.57], "species'_gain_of_bader_electrons_with_the_hole": 0.63, "range_of_the_like_atoms'_initial-state_shifts_from_this_one_eV": [-0.04, 0.21], "correction_for_the_hole's_images_already_included_eV": -0.37}}, {"line": "O 1s", "atom": "O5", "which_is": "O in Ge(OMe)4, bonded to C and Ge", "atoms_like_it_with_itself": 1, "bond_lengths_ang": {"C": [1.42], "Ge": [1.79]}, "height_over_the_clean_face's_outermost_heavy_atom_ang": 3.9, "doubt": "With a hole in every cell the work function is under 2 eV, so the species probably draws too many electrons. In one such test, putting the holes twice as far apart cut those by 30%, and the line by 0.11 eV.", "binding_energy_eV": {"r²SCAN": 531.06, "RPBE": 531.07, "PBEsol": 531.16}, "shifts": [{"from": "free Ge(OMe)4's O bonded to C and Ge", "eV": {"r²SCAN": -1.92, "RPBE": -2.04, "PBEsol": -1.86}, "initial-state_part_in_r²SCAN_eV": 0.1, "final-state_part_in_r²SCAN_eV": -2.02}], "in_r²SCAN": {"bader_charge_without_and_with_the_hole_e": [-1.19, -0.7], "species'_gain_of_bader_electrons_with_the_hole": 0.66, "correction_for_the_hole's_images_already_included_eV": -0.19}}, {"line": "Cu 2p3/2", "atom": "Cu6", "which_is": "surface Cu bonded to 9 Cu, and to O of the species", "atoms_like_it_with_itself": 3, "bond_lengths_ang": {"Cu": "2.49 to 2.61", "species O": [1.99]}, "height_over_the_clean_face's_outermost_heavy_atom_ang": 0.1, "binding_energy_eV": {"r²SCAN": 932.38, "RPBE": 932.39, "PBEsol": 932.4}, "shifts": [{"from": "the substrate's own line", "eV": {"r²SCAN": -0.43, "RPBE": -0.42, "PBEsol": -0.41}, "initial-state_part_in_r²SCAN_eV": -0.33, "final-state_part_in_r²SCAN_eV": -0.1}], "in_r²SCAN": {"bader_charge_without_and_with_the_hole_e": [0.22, 0.71], "range_of_the_like_atoms'_initial-state_shifts_from_this_one_eV": [-0.04, 0.03], "correction_for_the_hole's_images_already_included_eV": 0.0}}, {"line": "Cu 2p3/2", "atom": "Cu7", "which_is": "surface Cu bonded to 9 Cu, and to Ge of the species", "atoms_like_it_with_itself": 1, "bond_lengths_ang": {"Cu": "2.47 to 2.66", "species Ge": [2.35]}, "height_over_the_clean_face's_outermost_heavy_atom_ang": 0.0, "binding_energy_eV": {"r²SCAN": 932.9, "RPBE": 932.91, "PBEsol": 932.9}, "shifts": [{"from": "the substrate's own line", "eV": {"r²SCAN": 0.1, "RPBE": 0.1, "PBEsol": 0.09}, "initial-state_part_in_r²SCAN_eV": 0.18, "final-state_part_in_r²SCAN_eV": -0.08}], "in_r²SCAN": {"bader_charge_without_and_with_the_hole_e": [-0.08, 0.43], "correction_for_the_hole's_images_already_included_eV": 0.0}}], "agreement_of_the_functionals": {"shifts_whose_sign_they_agree_on": 6, "shifts_whose_sign_they_disagree_on": 0, "other_shifts_within_0.1_eV_of_zero_in_one_or_more": 1, "their_mean_span": "0.13 eV, or 9% of the shifts' mean size"}, "clean_face's_top_atoms'_binding_energies_in_r²SCAN_eV": ["Cu bonded to 9 Cu, 0.0 Å deep: 932.48", "Cu bonded to 12 Cu, 2.0 Å deep: 932.77"], "structure": {"about": "In Å, with z along the outward normal. The atoms with lines are numbered, and the rest of the species and the slab's nearest atoms follow.", "cell_ang": [[10.07, 0.0, 0.0], [-5.035, 8.721, 0.0], [0.0, 0.0, 22.0]], "atoms": ["Ge1 0.00 0.00 0.00", "O2 1.64 -1.19 -0.12", "O3 -1.00 -1.58 -0.12", "C4 -0.75 0.08 2.69", "O5 0.27 0.30 1.74", "Cu6 1.73 -1.53 -2.08", "Cu7 0.45 0.73 -2.19", "H -1.72 -0.14 2.22", "H -0.48 -0.76 3.33", "H -0.86 0.97 3.32", "C -1.97 2.15 0.48", "O -1.86 0.86 -0.08", "H -2.96 2.58 0.23", "H -1.87 2.12 1.57", "H -1.21 2.85 0.09", "C -0.67 -2.73 0.65", "H -1.51 -3.42 0.60", "H -0.50 -2.45 1.69", "H 0.23 -3.23 0.28", "C 2.80 -0.88 0.63", "H 3.58 -1.63 0.43", "H 3.21 0.11 0.37", "H 2.56 -0.89 1.70", "Cu -2.14 0.71 -2.07", "Cu -0.88 -1.58 -2.16", "Cu -0.83 2.90 -2.22", "Cu 1.68 2.86 -2.19", "Cu 1.67 1.39 -4.24", "Cu -0.84 1.38 -4.21", "Cu 2.95 -3.69 -2.23", "Cu 0.42 -0.79 -4.17", "Cu 4.22 -1.51 -2.23", "Cu 2.95 0.70 -2.22", "Cu 1.65 -5.84 -2.24", "Cu 2.92 -0.79 -4.21", "Cu 1.68 -2.94 -4.21", "Cu 0.42 -3.72 -2.24", "Cu 2.91 4.99 -2.24", "Cu 6.68 -1.52 -2.22", "Cu 5.43 0.67 -2.22", "Cu 0.43 3.57 -4.24", "Cu -2.08 -0.77 -4.18", "Cu 0.42 5.03 -2.20", "Cu 4.20 -2.96 -4.24"]}, "run_times": ["the ground state of a slab in VASP, in PBEsol and then RPBE and then r²SCAN (85 atoms): 2,470 s on 16 vCPUs (Intel Xeon).", "a core hole of a slab in VASP, in PBEsol and then RPBE and then r²SCAN, 7 runs (85 atoms): 1,513 to 3,685 s each on 16 vCPUs (AMD EPYC, Intel Xeon)."]}